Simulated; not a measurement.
{"formula": "Ba3SrPd", "space_group": "Pm-3m", "property": "orbital make-up of the electronic states", "method": {"name": "r²SCAN, with Löwdin's projections of the states", "program": "our DFT code", "known_error": "In our tests on 61 crystals, our DFT code and VASP agreed within 0.05 eV on a centre and 1 point on a share nine times in ten, but another choice of orbitals often changes a share by 10 to 60% of itself, and typically moves a centre by 0.1 eV, or by 0.3 for an early metal's d and 0.7 for a metal's p."}, "notes": ["Our DFT code projects the states on free atoms' orbitals, made orthogonal by Löwdin's method, and our own script averages over energy, so counts and shares are approximate.", "A shell's centre is the mean energy of the middle 80% of its filled states, over all its element's atoms, and its marks are the means around their 10% and 90% points. Its count includes its share of the bonds, so a formally empty shell has one too.", "Energies are from the Fermi level, and states are counted down to −12 eV, or −17 for Ba 5p. A shell may have gaps between its marks, so its centre is a mean and needn't be a level. Weight in a distant band can pull a mark far out, and the centre too.", "Densities of states are of both spins, and are converged to about 5%, except beside narrow peaks and in dips. Those at the Fermi level are averaged over about 0.1 eV, so beside a steep edge they take in its tail.", "The rest of the states lies in shells that aren't named, such as most elements' outer s, or in no orbital, as between the atoms. Most metals' empty p shells aren't projected on, so their neighbours' counts and shares take in part of that weight.", "The empty d shells of Ba and Sr are projected on for the shares, and not for the counts.", "The d shells of Ba and Sr are wide enough to take in part of the neighbours' states, so their weight at the Fermi level can be too high.", "These states are calculated without spin–orbit coupling, which would split Ba 5p."], "caution": "The crystal's structure or ground state is in some doubt; see the notes after the results.", "structure": {"cell": {"a": 6.403}, "sites": [["Ba", "3c", 0, 0.5, 0.5], ["Sr", "1a", 0, 0, 0], ["Pd", "1b", 0.5, 0.5, 0.5]], "relaxed_in": "r²SCAN", "starting_structure": "a calculated one from the Open Quantum Materials Database"}, "values": {"filled_shells": {"Ba 5p": {"electrons_per_atom": 6.0, "centre_eV": -14.38, "lower_mark_eV": -14.5, "upper_mark_eV": -14.2}, "Pd 4d": {"electrons_per_atom": 9.7, "centre_eV": -2.86, "lower_mark_eV": -3.0, "upper_mark_eV": -2.7}}, "states_at_the_fermi_level_per_eV_per_atom": 0.77, "mean_states_per_eV_per_atom_in_ranges_from_the_fermi_level": {"−1.5 to 0 eV": 0.7, "−0.3 to 0 eV": 0.89, "0 to 0.3 eV": 0.62, "0 to 1.5 eV": 1.6}, "shares_at_the_fermi_level_percent": {"Ba 5d": 56, "Sr 4d": 21, "Pd 4d": 1, "the rest": 22}, "states_at_the_fermi_level_per_eV_per_atom_of_its_element": {"Ba 5d": 0.72, "Sr 4d": 0.81, "Pd 4d": 0.035}}, "ground_state": {"method": "r²SCAN", "program": "our DFT code", "energy_above_hull_meV_per_atom": 34, "magnetic_order": "none"}, "notes_on_the_results": {"notes": ["Within 1.5 eV of the Fermi level the density of states, per eV and atom and averaged over about 0.1 eV, is highest (2.49) at +0.75 eV. Within 1.5 eV of the Fermi level it is lowest (0.024) at −1.00 eV.", "The remaining notes are on the crystal's structure and ground state.", "Another structure of this formula, one from Alexandria in space group Pmn2_1, lies 24 meV per atom below the crystal."]}, "run_times": {"this_property": ["Our DFT code, r²SCAN single point with density of states, 2 runs (5 atoms, 6×6×6 k-mesh, 10×10×10 k-mesh for the density of states): 29 to 30 s each on 4 vCPUs (Intel Xeon).", "Of these, the runs added for the analysis of the shells (methods run: r²SCAN) used 1.9 vCPU-minutes.", "Of these, the runs added for the analysis of the Fermi level (methods run: r²SCAN) used 2.0 vCPU-minutes.", "A calculation may also rest on runs that weren't added for it."]}}